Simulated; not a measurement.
{"formula": "Zn2TeSe", "space_group": "P-4m2", "property": "point defect", "of": {"defect": "interstitial Se"}, "method": {"name": "r²SCAN+rVV10 supercell at one k-point, searched from several starting structures in PBEsol, corrected for its size, and set against HSE06's band edges", "program": "VASP 6.6.1, with our DFT code for the band edges and the permittivity, and pydefect 0.10.1 for the correction", "known_error": "This sort of defect wasn't checked systematically, but donors' levels deeper than 0.1 eV were 0.4 eV from measured ones on average, and anion vacancies' 0.6 eV; formation energies were 0.5 eV off for Schottky and Frenkel pairs, nearly all in halides, and a like calculation of neutral oxygen vacancies was 0.8 eV off."}, "notes": ["Charges from 0 to −2 were calculated, in a supercell of 48 atoms whose images lie 11.0 Å apart. There, at one mean-value k-point, away from Γ, VASP relaxed nine defect structures with PBEsol, and then, with r²SCAN+rVV10, the best at each charge that the defect held. A relaxation stops, often at its first step in the second functional, once it is predicted to gain under 4 meV more in the first or 8 meV in the second, and that gain is counted. One that runs out of steps may have up to 50 meV left. The size correction (after Kumagai and Oba) uses a static permittivity of 9.9 to 10.1 by axis.", "Only its likeliest places were calculated, so a lower one may have been missed. Only the nearest neighbours are listed, so longer bonds may be left out.", "The remaining notes are on the crystal's structure and ground state.", "The gap in r²SCAN+rVV10 is typically 20 to 30% too narrow, by our tests.", "With spin–orbit coupling a gap in r²SCAN+rVV10 is usually too narrow, so it needn't be nearer the real one than the gap without."], "caution": "The crystal's structure or ground state is in some doubt; see the notes after the results.", "values": {"host_band_gap_eV": 1.99, "stable_charges": [0], "further_charges_may_be_stable": true, "transition_levels": [], "formation_energy_with_fermi_level_at_valence_band_top_eV": {"0": 2.15, "-1": 4.46, "-2": 6.41}, "formation_energy_with_fermi_level_in_mid_gap_eV": 2.15, "growth_for_these_energies": {"favours_the_defect": "most", "chemical_potentials_from_elements_at_0_K_eV": {"Se": -0.59}, "in_equilibrium_with": ["the phases into which the crystal would decompose, in its place", "elemental Te", "solid ZnSe from the Materials Project"]}, "opposite_growth": {"chemical_potentials_from_elements_at_0_K_eV": {"Se": -1.66}, "in_equilibrium_with": ["the phases into which the crystal would decompose, in its place", "elemental Zn", "solid ZnTe from the Materials Project"], "adds_to_formation_energy_eV": 1.07}}, "structure": {"cell": {"a": 4.152, "c": 5.847}, "sites": [["Zn", "2g", 0, 0.5, 0.2686], ["Te", "1a", 0, 0, 0], ["Se", "1c", 0.5, 0.5, 0.5]], "relaxed_in": "r²SCAN+rVV10", "starting_structure": "an ordered model of a disordered alloy, made by putting other elements into a structure from the Materials Project or the Crystallography Open Database and relaxing it with the learned potential PET-OMat"}, "ground_state": {"method": "r²SCAN+rVV10", "program": "our DFT code", "energy_above_hull_meV_per_atom": 25, "magnetic_order": "none"}, "repeats": [{"of": "the study of a defect", "report": ["With r²SCAN+rVV10, our DFT code recomputed the charge states that are stable or nearly so, on VASP's structures, with its own PAW files and elemental energies. The conditions of growth, the permittivity and HSE06's shift of the band edges weren't recomputed. Our DFT code's orbitals weren't examined, so VASP's runs decide which states count, and which of them move with a band edge. VASP's values are in brackets. Counting from the valence-band top, it has no level in the gap. The defect's formation energy in mid-gap is 2.14 eV (2.15 eV), and its cost there from its element is 1.55 eV (1.56 eV).", "VASP finds no donor level, and the states that our DFT code repeated give none. VASP finds no acceptor level, and the states that our DFT code repeated give none."], "run_times": {"this_calculation": ["Our DFT code, r²SCAN+rVV10 single point, 3 runs (1 k-point): from 25 s (48 atoms) to 33 s (49 atoms, charged cell) on 4 vCPUs (AMD EPYC), summing to 86 s.", "pydefect, finite-size charge corrections: 2 s on 4 vCPUs (Intel Xeon).", "Our DFT code, r²SCAN+rVV10 single point with band energies, 2 runs (4 atoms, 245 k-points): 8 s (bands at 26 k-points) and 9 s (bands at 4 k-points) on 4 vCPUs (AMD EPYC).", "Together these used 7.0 vCPU-minutes."]}}], "notes_on_the_results": {"notes": ["Aligned by the mean electrostatic potential, HSE06's valence-band top lies 0.27 eV below r²SCAN+rVV10's, and its conduction-band bottom 0.25 eV above r²SCAN+rVV10's, whose gap is 1.46 eV with the supercell's settings. These values leave out spin–orbit coupling, which narrows the ground state's gap by 0.23 eV. Unless it is said below, a deep level stays put while those edges move, so its depth changes by that edge's shift.", "The defect is neutral at every Fermi level, with no level in the gap. No negative state was found to be stable in the gap (though the crossing (0/−2) lies only 0.14 eV inside the conduction band).", "At a charge of 0, it has 1 Se at 2.34 Å and 2 Zn at 2.39 to 2.45 Å, and one Se atom has moved 1.2 Å away from it.", "At a charge of −2 it or the atoms near it can rearrange, but the best such structure that was found misses being stable by 0.29 eV where it comes nearest: it has 4 Zn at 2.38 Å.", "These energies put the crystal 25 meV per atom above its competing phases of other formulas, which is within the functional's error, so it is taken as level with them, which narrows the chemical potentials' range or fixes them. From its element at 0 K, whatever else that would form, it costs 0.59 eV less.", "No run was made at a positive charge, since the search stops where PBEsol shows no level of the defect's own for more holes, so such a state isn't ruled out.", "The remaining notes are on the crystal's structure and ground state.", "Another structure of this formula, one from Alexandria in space group I-42d, lies 11 meV per atom below the crystal."]}, "run_times": {"this_property": ["Our DFT code, r²SCAN single point, 2 runs (4 atoms): 8 s (96 k-points) and 14 s (392 k-points) on 4 vCPUs (Intel Xeon).", "Our DFT code, r²SCAN single point with band energies, 3 runs (4 atoms): from 7 s (96 k-points, bands at 3 k-points) to 19 s (96 k-points, bands at 78 k-points) on 4 vCPUs (Intel Xeon), summing to 35 s.", "Our DFT code, HSE06 single point with band energies (4 atoms, 108 k-points, bands at 1 k-point): 13 s on 16 vCPUs (AMD EPYC).", "Our DFT code, r²SCAN DFPT Γ-point phonons, permittivity and Born charges with their ground state (4 atoms, 150 k-points, 968-point k-mesh for the density and further k-points of its own for the field's response): 1.9 min on 4 vCPUs (Intel Xeon).", "pydefect, finite-size charge corrections, 10 runs: 2 to 5 s each on 4 vCPUs (Intel Xeon), summing to 23 s.", "Its runs, timed or not, include those on the perfect crystal, and any on an element, but not those behind its hull of competing phases."]}}